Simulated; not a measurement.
{"formula": "Ti8FeNi3", "space_group": "P4/mmm", "property": "Bader charges", "method": {"name": "r²SCAN, with Bader's analysis of the density", "program": "our DFT code", "known_error": "In our tests on over 100 crystals, our DFT code's and VASP's mean charges of an element differed by 0.01 e in the median, and by about 0.3 e at most, in perchlorates, where our DFT code's match a calculation with all the electrons."}, "notes": ["Sites are numbered by element in the order of the structure's list, and are given only where an element's atoms differ by 0.05 e or more.", "A Bader charge is not an oxidation state: in a salt it's usually smaller, and in an alloy it also counts how the atoms share the space.", "Our own script averages the atoms' charges, and gives any maximum of the density on a bond between two like atoms of a non-metal or metalloid to those atoms.", "Electrons between the atoms, as in an electride, count as an atom's unless the density has a maximum there.", "The remaining notes are on the crystal's structure and ground state.", "r²SCAN puts the magnetic metals Cr, Fe and Co too low in energy beside many of their compounds, so one that has been made can seem unstable, most of all where that element is among its competing phases."], "structure": {"cell": {"a": 2.983, "c": 19.328}, "sites": [["Ti", "2g", 0, 0, 0.1698], ["Ti", "2g", 0, 0, 0.3275], ["Ti", "2h", 0.5, 0.5, 0.0753], ["Ti", "2h", 0.5, 0.5, 0.421], ["Fe", "1a", 0, 0, 0], ["Ni", "1b", 0, 0, 0.5], ["Ni", "2h", 0.5, 0.5, 0.2487]], "relaxed_in": "r²SCAN", "starting_structure": "a guess, made by putting other elements into another crystal's structure, and relaxing or resizing it with learned potentials"}, "values": {"mean_charges_e": {"Ti": 0.77, "Fe": -1.5, "Ni": -1.42}, "charges_of_unlike_sites_e": {"Ti1": 0.58, "Ti2": 0.81, "Ti3": 0.88, "Ti4": 0.82}, "mean_basin_volumes_Å3": {"Ti": 12.4, "Fe": 17.7, "Ni": 17.7}, "electrons_outside_the_atoms_per_formula_unit": 0.42}, "ground_state": {"method": "r²SCAN", "program": "our DFT code", "energy_above_hull_meV_per_atom": 19, "magnetic_order": "none"}, "notes_on_the_results": {"notes": ["The density has maxima away from the nuclei, whose 0.42 electrons per formula unit belong to no atom."]}, "run_times": {"this_property": ["Our DFT code, r²SCAN single point with Bader charges (12 atoms, 576 k-points): 56 s on 4 vCPUs (Intel Xeon)."]}}